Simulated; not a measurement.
{"formula": "Tl2Cr2US6", "space_group": "C2/m", "property": "electric field gradients and quadrupole couplings", "method": {"name": "r²SCAN", "program": "dft", "known_error": "In our tests on 74 crystals, none a known magnet or with a U, 83 quadrupole couplings lay typically 10% from the measured ones, but small ones can be far off, and in four salts with nearly degenerate d orbitals Fe's Mössbauer splittings were mostly 1.6 to 3 times too large."}, "notes": ["The gradients are for atoms at rest. Vzz is the tensor's principal value of largest size. A coupling is the size of eQVzz/h, for the isotope's tabulated quadrupole moment Q (Stone, IAEA, INDC(NDS)-0833, 2021). A site's number counts its element's sites in the structure's order.", "Spin–orbit coupling is left out, which can move the gradients at and beside Tl and U. In our tests it moved some heavy elements' by next to nothing, and Bi's in Bi₂Se₃ by over half.", "We haven't compared a gradient at Tl with measurement, so the known error doesn't cover it.", "The gradients are those of the magnetic state, whose order, uneven filling of the orbitals or slight distortion can give a site a gradient or an asymmetry that the structure's symmetry forbids. Where it makes a site's atoms differ, the largest is given. An NQR line leaves out the hyperfine field of that order, which would split it.", "The remaining notes are on the crystal's structure and ground state.", "A partly filled 5f shell has several states in r²SCAN, and a calculation can end in one that is up to 0.1 eV per atom above the lowest, with another gap and another ranking of the magnetic orders.", "The ground state's moments on uranium are the spins alone, without the orbital moments that spin–orbit coupling brings. The real moments on uranium, and their order, may be quite different, or they may vanish.", "r²SCAN puts the filled 5f levels of uranium too high and the empty ones too low, so the real gap may be much wider than r²SCAN's.", "The ground state's band edges weren't searched for again with spin–orbit coupling, so its gap with that may be too wide. The ground state's two gaps alone don't show whether spin–orbit coupling has inverted the bands.", "r²SCAN can choose the wrong magnetic order, or give one to a crystal that really has none."], "values": {"sites": {"Tl": {"Vzz_1e21_V_per_m2": -12.1, "asymmetry": 0.08}, "Cr": {"Vzz_1e21_V_per_m2": -0.73, "asymmetry": 0.13, "isotope": "53Cr", "quadrupole_coupling_size_MHz": 2.64, "highest_NQR_line_MHz": 1.32}, "U": {"Vzz_1e21_V_per_m2": null}, "S1": {"Vzz_1e21_V_per_m2": -6.11, "asymmetry": 0.21, "Vzz_axis": "towards a neighbouring U", "isotope": "33S", "quadrupole_coupling_size_MHz": 10.3, "highest_NQR_line_MHz": 5.17}, "S2": {"Vzz_1e21_V_per_m2": -4.91, "asymmetry": 0.4, "Vzz_axis": "towards a neighbouring U", "isotope": "33S", "quadrupole_coupling_size_MHz": 8.24, "highest_NQR_line_MHz": 4.23}}}, "structure": {"cell": {"a": 6.297, "b": 11.089, "c": 7.839, "beta": 104.63}, "sites": [["Tl", "4g", 0, 0.1598, 0], ["Cr", "4h", 0, 0.3334, 0.5], ["U", "2c", 0, 0, 0.5], ["S", "4i", 0.3062, 0, 0.3175], ["S", "8j", 0.2357, 0.1815, 0.6821]], "relaxed_in": "r²SCAN", "starting_structure": "a calculated one from the Alexandria database"}, "ground_state": {"method": "r²SCAN", "program": "dft", "energy_above_hull_meV_per_atom": 28, "magnetic_order": "antiferromagnetic"}, "notes_on_the_results": {"notes": ["In 10²¹ V/m², Vzz comes out as −11.1 (asymmetry 0.52) at U. That isn't given as a value, since the f shell may be partly filled, and this calculation can't be relied on for which of its orbitals are filled.", "By Löwdin's projections, S1's p orbital along the axis of Vzz holds 1.60 electrons, and the two across it 1.51 each on average; S2's p orbital along the axis of Vzz holds 1.57 electrons, and the two across it 1.53 each on average. These counts move charge from anions to cations, so they compare only between sites with like neighbours, and to about 0.03 electron. In our tests an imbalance of under 0.2 electron followed the gradient poorly."]}, "run_times": {"this_property": ["r²SCAN single point with electric field gradients (44 atoms, 40 k-points, spin-polarised): 11 min on 32 vCPUs (Intel Xeon).", "r²SCAN single point (44 atoms, 40 k-points, spin-polarised): 10 min on 32 vCPUs (Intel Xeon).", "Together these used 12 vCPU-hours."]}}